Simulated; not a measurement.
{"formula": "Ag2BeGeSe4", "space_group": "I-4", "property": "lattice thermal conductivity", "of": {"temperature_K": 600}, "method": {"name": "the phonons' Boltzmann equation with three-phonon, four-phonon and isotope scattering, and wave-like tunnelling between branches, on forces from r²SCAN", "program": "The DFT code, phono3py 4.13 and FourPhonon 1.3, with our own scripts for the force constants", "known_error": "In our tests near 300 K, some in PBEsol, crystals that were too anharmonic for this method or had imaginary modes came out at 0.3 to 4 times the measured value."}, "notes": ["The crystal is taken as perfectly ordered, and any mixing of its elements on one kind of site, as in a solid solution, would usually lower the conductivity, and greatly if their masses differ widely.", "An element's sites are numbered in the order in which the structure lists them.", "Wavevectors q are in the reciprocal axes of the conventional cell.", "The remaining notes are on the crystal's structure and ground state.", "r²SCAN puts Cu's and Ag's filled d levels too high, so such a compound's gap is typically 0.6 to 1.1 eV too narrow, and can close."], "caution": "Some of these results are doubtful; see the notes after them.", "structure": {"cell": {"a": 5.937, "c": 10.444}, "sites": [["Ag", "2a", 0, 0, 0], ["Ag", "2c", 0, 0.5, 0.25], ["Be", "2b", 0, 0, 0.5], ["Ge", "2d", 0, 0.5, 0.75], ["Se", "8g", 0.2022, 0.2414, 0.6183]], "relaxed_in": "r²SCAN", "starting_structure": "a calculated one from the Alexandria database"}, "values": {"conductivity_W_per_m_K": null}, "ground_state": {"method": "r²SCAN", "program": "dft", "energy_above_hull_meV_per_atom": 8, "magnetic_order": "none"}, "notes_on_the_results": {"notes": ["The conductivity isn't settled, since in displacements as large as thermal motion's at 600 K the cubic forces are 30.4% of the harmonic ones, and we trust force constants of the lattice at rest only up to 30%. The fitted force constants give no imaginary phonon.", "Its phonons' widths are on average 11.3% of their frequencies, where we trust this perturbation theory only up to 8%. Without four-phonon scattering, whose calculated rates are unsure once they are so high, the mean width would be 7.6%. The solution itself came to 0.44 W/(m K), as a mean over directions. That and the figures below may be far off, and count as no values. In our tests, crystals that were too anharmonic mostly came out at 0.4 to 0.9 times their measured conductivities, but CuI at 4 times. The force constants were fitted to the forces in 178 randomly displaced supercells, with Born charges found by perturbation theory with r²SCAN.", "By direction, the solution came to 0.48 W/(m K) in the plane of a and b, and 0.37 along c.", "The heat capacity is 1.76 MJ/(m³ K). In displacements as large as classical thermal motion's, the cubic forces are 30% of the harmonic ones. The strongest bonds set that figure, which says little of a loosely held atom. Over all the modes, most of which carry little heat, the phonons' widths are on average 11.3% of their frequencies, and would be 7.6% without four-phonon scattering. Four-phonon collisions make 43% of the scattering of those that carry the heat.", "Half of the heat is carried by phonons below 32 cm⁻¹, and nine tenths below 101, in a spectrum that reaches 482 and whose widest gap runs from 277 to 421. Half is carried by free paths of over 3.5 nm, in modes that hold 0.96% of the heat capacity. Half is carried by phonons that are faster than 1.4 km/s, and half by those that live longer than 2.2 ps. These medians follow whichever modes still carry the heat, so more scattering can raise them.", "By frequency, in steps of 20 cm⁻¹ from zero, the shares of the heat are 29, 36, 18, 4, 3, 3, 2 and 3%, with 3% above 160. By branch, counted from the lowest at each wavevector, the first 6 carry 22, 25, 14, 6, 14 and 4%, and the other 18 together 15%.", "These are the 8 modes with the largest shares of the heat on this mesh of 1,210 wavevectors, each with its number of equivalent wavevectors, its frequency, speed and lifetime, and their joint share: branch 2 at q = (1/11, 0, 0), ×4, 11 cm⁻¹, 2.2 km/s, 32 ps, 7.2%; branch 1 at q = (1/11, 0, 1/5), ×8, 12 cm⁻¹, 1.4 km/s, 21 ps, 4.2%; branch 3 at q = (1/11, 0, 0), ×4, 20 cm⁻¹, 3.8 km/s, 5.0 ps, 3.5%; branch 3 at q = (0, 0, 1/5), ×2, 22 cm⁻¹, 3.2 km/s, 8.9 ps, 3.0%; branch 1 at q = (1/11, 1/11, 1/5), ×8, 15 cm⁻¹, 1.5 km/s, 15 ps, 2.8%; branch 1 at q = (1/11, 1/11, 0), ×4, 12 cm⁻¹, 1.6 km/s, 19 ps, 2.0%; branch 5 at q = (1/11, 1/11, 1/5), ×8, 40 cm⁻¹, 2.9 km/s, 2.7 ps, 2.0%; branch 2 at q = (2/11, 0, 0), ×4, 22 cm⁻¹, 2.0 km/s, 13 ps, 1.8%. The modes nearest Γ also stand for the longer waves that the mesh misses, so their shares, and those of the lowest frequencies, depend on the mesh. The four-phonon rates are sampled at random, so the lifetime and share of a mode that is scattered mostly that way can be far off.", "It would be 61% higher without four-phonon scattering, the same with one isotope of each element, and 1% lower by relaxation times, which treat every collision as resisting the flow. Tunnelling between modes gives 42% of it, or 0.18 W/(m K), which is left out of the shares of the heat above. Our own correction for the longest sound waves, which phono3py's mesh samples poorly, gives 7% of the conductivity. In grains of 100 nm, whose walls scatter every phonon, it is 0.41 W/(m K), or 93% as much. Of the heat in those grains, tunnelling aside, half is carried below 35 cm⁻¹ and nine tenths below 104, and the lowest three branches carry 57%. With the bulk crystal's tunnelling, the conductivity within such a grain is 0.45 W/(m K) along a, 0.45 along b and 0.35 along c. Tunnelling isn't calculated again for the mean values without four-phonon scattering, with one isotope of each element and in grains, but is held at 0.18 W/(m K).", "By the fitted force constants, the lowest optical mode at Γ is 27 cm⁻¹, moving the atoms mostly perpendicular to c, with 66% of its kinetic energy on Ag (34% on Ag2 and 32% on Ag1) and 32% on Se; and the lowest mode of the waves that double the cell, at q = (1/2, 0, 1/2), is 29 cm⁻¹, with 56% of its kinetic energy on Ag (32% on Ag1 and 24% on Ag2) and 37% on Se. Under 40 cm⁻¹ the fit can be off by tens of cm⁻¹, and can hide a weak instability.", "At 600 K its phonons are strongly damped. Heat then also shifts their frequencies, which is left out, and can change the value by a third or more.", "A separate calculation of its harmonic spectrum, by frozen waves, found no imaginary mode at its own wavevectors."]}, "run_times": {"this_property": ["Drawing of randomly displaced supercells: 1 s on 4 vCPUs (AMD EPYC).", "r²SCAN single point, 92 runs: from 9 s to 19 s (both of those: 32 atoms, 12 k-points) on 16 vCPUs (AMD EPYC), summing to 21 min.", "r²SCAN single point, 90 runs: from 17 s (24 atoms, 12 k-points) to 49 s (24 atoms, 18 k-points) on 4 vCPUs (AMD EPYC), summing to 40 min.", "r²SCAN DFPT permittivity and Born charges with their ground state (8 atoms, 128 k-points, 432-point k-mesh for the density and further k-points of its own for the field's response): 50 s on 16 vCPUs (AMD EPYC).", "phono3py and FourPhonon, phonon Boltzmann transport with three-phonon scattering and randomly sampled four-phonon processes, after a fit of force constants to given forces (8 atoms, 1,210 three-phonon q-points): 2.3 min on 16 vCPUs (AMD EPYC).", "Together these used 9.0 vCPU-hours."]}}